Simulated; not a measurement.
{"formula": "Tl2MoO4", "space_group": "C2", "property": "Pockels effect", "method": {"name": "r²SCAN perturbation theory for χ⁽²⁾, the Raman tensors, the Born charges and the vibrations at Γ, in a clamped cell at 0 K and at low optical frequency", "program": "The DFT code, with our own scripts for combining those by Veithen, Gonze and Ghosez's formula", "known_error": "In our tests on ten bulk crystals with gaps over 1.5 eV in r²SCAN, a main entry was typically 16% from the measured one and 0.6 to 1.3 times it, but three or four times off against films of AlN and GaN, and other entries were rougher."}, "notes": ["r is in Voigt's notation, with x along a, y along b and z normal to both. Symmetry gives the entries that aren't listed, and all change sign in the inverted crystal.", "Each largest value is over all polarisations of the light and directions of the field. The field's sense, which isn't given, is the one that makes r positive, and its parts' signs follow that.", "A field E changes the refractive index n by −n³rE/2.", "The electrons' and the ions' parts are given for the six largest entries only.", "The tests that give the known error had no compound of Tl.", "The values leave out spin–orbit coupling.", "The remaining notes are on the crystal's structure and ground state.", "In a wide-gap oxide of Ti, V, Nb, Ta, Mo or W, the gap in r²SCAN is typically 0 to 15% below the measured edge of absorption, by our tests.", "With spin–orbit coupling a gap in r²SCAN is usually too narrow, so it needn't be nearer the real one than the gap without."], "structure": {"cell": {"a": 10.454, "b": 6.498, "c": 8.046, "beta": 91.41}, "sites": [["Tl", "2a", 0, 0, 0], ["Tl", "2b", 0, 0.0422, 0.5], ["Tl", "4c", 0.164, 0.4974, 0.8183], ["Mo", "4c", 0.1609, 0.5194, 0.3075], ["O", "4c", 0.0506, 0.7259, 0.3024], ["O", "4c", 0.0841, 0.3151, 0.1973], ["O", "4c", 0.1981, 0.4369, 0.5125], ["O", "4c", 0.1973, 0.0928, 0.7943]], "relaxed_in": "r²SCAN", "starting_structure": "a calculated one from the Materials Project"}, "values": {"largest_r_pm_per_V": 3.18, "largest_n3r_pm_per_V": 28.1, "largest_n3r_over_the_permittivity_along_the_field_pm_per_V": 1.64, "of_the_largest_r": {"light_polarised": "at θ = 87° from z and φ = 133° from x", "field": "at θ = 77° from z and φ = 8° from x", "electrons_part_pm_per_V": 0.83, "ions_part_pm_per_V": 2.36, "clamped_permittivity_along_the_field": 17.4, "vibrations_that_give_most": [{"frequency_cm-1": 34, "part_pm_per_V": 0.99, "kinetic_energy": "94% on Tl"}, {"frequency_cm-1": 74, "part_pm_per_V": 0.73, "kinetic_energy": "42% on O, 32% on Mo and 26% on Tl"}, {"frequency_cm-1": 67, "part_pm_per_V": 0.43, "kinetic_energy": "51% on Tl, 26% on O and 22% on Mo"}]}, "r_pm_per_V": {"r61": -3.05, "r22": 1.68, "r32": 1.24, "r43": -0.92, "r12": -0.91, "r63": -0.79, "r52": 0.67, "r41": 0.51}, "electrons_parts_pm_per_V": {"r61": -0.86, "r22": 0.42, "r32": 0.46, "r43": 0.46, "r12": -0.81, "r63": -0.09}, "ions_parts_pm_per_V": {"r61": -2.19, "r22": 1.26, "r32": 0.78, "r43": -1.38, "r12": -0.1, "r63": -0.71}, "refractive_indices_for_light_polarised": {"along b": 2.04, "at θ = 16° from z and φ = 180° from x": 2.045, "at θ = 74° from z and φ = 0° from x": 2.103}}, "ground_state": {"method": "r²SCAN", "program": "dft", "energy_above_hull_meV_per_atom": 0, "magnetic_order": "none"}, "notes_on_the_results": {"notes": ["The electrons' response keeps r²SCAN's own gap, which is about 3.5 eV on its k-mesh, though a mesh can miss the band edges. The cell is clamped, as above its acoustic resonances, so the part that a piezoelectric strain adds is left out.", "An assumed error of 0.06 eV/Å² in the force constants could change the largest r by about 0.36 pm/V.", "The product n³r is largest for about the same light and field as r.", "The ratio of n³r to the clamped permittivity along the field is largest for about the same light and field as r."]}, "run_times": {"this_property": ["r²SCAN DFPT Raman tensors and χ⁽²⁾ with their ground state (14 atoms, 18 k-points, 48-point k-mesh for the density and further k-points of its own for the field's response): 2.6 min on 16 vCPUs (Intel Xeon).", "r²SCAN DFPT Γ-point phonons, permittivity and Born charges with their ground state (14 atoms, 36 k-points, further k-points of its own for the field's response): 57 s on 16 vCPUs (Intel Xeon).", "r²SCAN DFPT Γ-point phonons with their ground state (14 atoms, 144 k-points): 89 s on 16 vCPUs (Intel Xeon).", "Together these used 81 vCPU-minutes."]}}